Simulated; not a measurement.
{"formula": "Y8CoAg2", "space_group": "Cm", "property": "relaxed structure and formation energy", "method": {"name": "r²SCAN", "program": "dft", "known_error": "On magnetic metals in our tests, it missed measured formation enthalpies by 0.08 eV per atom and volumes by 2% on average. Its competing phases and elements may have used any of our builds. Put on one zero, their energies agreed within 0.13 meV per atom in nine of ten, but about one magnetic run in fifty ended in another state."}, "notes": ["A learned potential took the relaxation's first steps, and DFT finished it. No distortion of lower symmetry was looked for, except any that an order of spins or orbitals brings, so the crystal may be unstable against one.", "The hull is built from a list of measured and predicted phases of these elements, in the same method. Most of those were relaxed by a learned potential and then loosely by DFT, which in a few left the potential's cell as it was.", "In our tests the cohesive energies of 22 transition metals missed by 0.4 eV per atom on average, and a compound carries its elements' errors in proportion.", "The states at the Fermi level are averaged over about 0.1 eV.", "A label such as Y1 counts that element's sites, in the structure's order.", "The formation energy is relative to hcp Y (ferromagnetic in r²SCAN, unlike the real metal; the moments lower that metal by about 40 meV per Y atom), ferromagnetic fcc Co (lower in r²SCAN than its usual form) and fcc Ag.", "Our list of phases has no other structure of this formula, so none was compared.", "r²SCAN puts the magnetic metals Cr, Fe and Co too low in energy beside many of their compounds, so one that has been made can seem unstable, most of all where that element is among its competing phases. In our tests, the formation energies of CoSb, Co₂P, Zr₂Co, HfCo₂, FeGe, FeSi and Cr₃Si lay about 0.1 to 0.2 eV per atom above measured ones, but those of Pt's alloys with Cr or Fe (CrPt₃, FePt, FePt₃ and Fe₃Pt) lay about as far below.", "r²SCAN can give a metal moments that are too large, or that the real one lacks, and can choose the wrong order."], "caution": "Some of these results are doubtful; see the notes after them.", "structure": {"cell": {"a": 7.425, "b": 16.055, "c": 6.036, "beta": 121.98}, "sites": [["Y", "2a", 0, 0, 0], ["Y", "2a", 0.4688, 0, 0.6625], ["Y", "4b", -0.0025, 0.1113, 0.489], ["Y", "4b", 0.2343, 0.3029, 0.8089], ["Y", "4b", 0.4642, 0.114, 0.1493], ["Co", "2a", 0.7235, 0, 0.5089], ["Ag", "4b", 0.2267, 0.2196, 0.3093]], "relaxed_in": "r²SCAN", "before_relaxation": {"source": "a calculated one from the Alexandria database", "space_group": "Cm", "cell": {"a": 7.469, "b": 15.973, "c": 6.035, "beta": 121.99}, "sites": [["Y", "2a", 0, 0, 0], ["Y", "2a", 0.4643, 0, 0.6393], ["Y", "4b", 0.005, 0.1113, 0.4908], ["Y", "4b", 0.2344, 0.3038, 0.7965], ["Y", "4b", 0.4696, 0.1132, 0.1334], ["Co", "2a", 0.7309, 0, 0.4992], ["Ag", "4b", 0.2291, 0.2183, 0.2956]]}}, "values": {"formation_energy_eV_per_atom": -0.05, "energy_above_hull_meV_per_atom": 92, "cohesive_energy_eV_per_atom": 4.0, "band_gap_eV": 0.0, "states_at_fermi_level_per_eV_per_atom": 0.77, "unenhanced_sommerfeld_coefficient_mJ_per_K2_per_mol_of_atoms": 1.81, "density_g_per_cm3": 5.36, "volume_Å3_per_atom": 27.74, "magnetic_order": "ferromagnetic", "kind_of_order_is_decided_in_this_method": false, "net_moment_μB_per_formula_unit": 0.79, "dimensions_of_bonding": 3, "is_polar": true, "nearest_neighbours_Å": {"Y–Co": 2.51, "Y–Ag": 2.95}, "neighbours": {"Y1 and Y2": "1 Co at 2.51 to 2.56 Å and 10 Y at 3.35 to 3.66 Å", "Y3 and Y5": "1 Co at 2.71 to 2.76 Å, 2 Ag at 2.95 to 3.21 Å and 9 Y at 3.36 to 3.79 Å", "Y4": "4 Ag at 3.27 to 3.37 Å, 10 Y at 3.55 to 4.08 Å and 1 Co at 3.63 Å", "Co": "8 Y (6 at 2.51 to 2.76 and 2 at 3.63 Å)", "Ag": "8 Y at 2.95 to 3.37 Å"}, "shortest_distances_of_other_pairs_Å": {"Ag–Ag": 3.84}, "lowest_mixture_of_other_formulas": [{"formula": "Y2Ag", "space_group": "Pnma", "share_of_atoms": 0.545, "formation_energy_eV_per_atom": -0.221, "structure_is_by_analogy": true}, {"formula": "Y", "share_of_atoms": 0.273}, {"formula": "YCo", "space_group": "R-3m", "share_of_atoms": 0.182, "formation_energy_eV_per_atom": -0.116, "structure_is_from": "the Materials Project"}], "energy_above_that_mixture_meV_per_atom": 92}, "notes_on_the_results": {"notes": ["The magnetic order is undecided, since no order with opposed spins was tried."]}, "run_times": {"relaxation_and_ground_state": ["The learned potential PET-OMat, first guess at the structure, which DFT may not use (11 atoms): 10 s on 4 vCPUs (AMD EPYC).", "r²SCAN single point, 2 runs (11 atoms): 44 s (120 k-points, light settings) and 1.9 min (36 k-points, spin-polarised) on 4 vCPUs (Intel Xeon).", "r²SCAN single point, 4 runs (11 atoms): from 35 s (297 k-points) to 3.2 min (297 k-points, spin-polarised) on 16 vCPUs (Intel Xeon), summing to 5.2 min.", "r²SCAN relaxation, 2 runs (11 atoms, 144 k-points): 55 s (7 steps) and 2.4 min (spin-polarised, 5 steps) on 16 vCPUs (Intel Xeon).", "r²SCAN single point with band energies (11 atoms, 297 k-points, bands at 230 k-points, spin-polarised): 5.2 min on 16 vCPUs (Intel Xeon).", "Together these used 3.9 vCPU-hours."]}}